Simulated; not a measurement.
{"material": "WSeTe on MgAl₂Se₄", "family": "stacked monolayers of unlike semiconductors", "design": {"first": "MgAl2Se4", "second": "WSeTe"}, "what": "The band offsets of one monolayer on another. The barrier for an electron is the second sheet's conduction edge less the first's, and for a hole the first's valence edge less the second's. Where a sheet's two faces are of different elements, the one named last faces the other sheet. A polar sheet's free structure may be given either way up. No sheet's stability was tested. Structures are Cartesian, in Å.", "method": "The programs are VASP 6.6.1 (our patched build r9) and our DFT code, both without spin polarisation. Each free sheet is relaxed in r²SCAN+rVV10 in VASP, within its structure type, after a rough relaxation in PBEsol. Its band edges against the vacuum are from HSE06 in VASP, plus a shift by spin–orbit coupling. Its r²SCAN edges, which are given for comparison, are also VASP's, without the coupling. For MgAl₂Se₄, the spin–orbit shift is from r²SCAN in VASP. For WSeTe, the spin–orbit shift is from r²SCAN in VASP. The rise in the vacuum level across WSeTe is from HSE06 in VASP, without the coupling. A slightly strained common cell gives the spacing, the binding and the dipole that joining makes, which is added to the offsets. The stack is relaxed in r²SCAN+rVV10 in VASP, with no dipole correction, and then in our DFT code, with a dipole correction, to forces of 0.03 eV/Å. Its binding and dipole are from single points in r²SCAN+rVV10 in our DFT code, with a dipole correction and without spin–orbit coupling. The common cell stands for a twisted or incommensurate stack, on which the spacing and binding depend. The sheets' mixing of states and screening of each other are left out, as are excitons, and an alloy is one ordered cell. The check against measurements used only VASP, with spin–orbit shifts from r²SCAN, so the steps in our DFT code are untested against measurement.", "check_against_measurements": {"summary": "No barrier for electrons was scored against a measurement in this family. Five between dichalcogenides of Mo, W or Pt were missed by 0.07 eV on average (Baranowski 2017, Li 2021, Catanzaro 2023, Zhao 2024, Zhang 2025). The one that was found for another sheet, from MoS₂ into BN, is converted from two measurements for holes that disagree (Xing 2020, Huberich 2026), and the calculation is 1.3 eV under their mean. The barrier for holes failed its check, mostly through doubtful measurements that it missed by up to 2.8 eV, as from WSe₂ into SnS₂ (Zribi 2019). It was 0.4 to 0.5 eV too small into BN from three dichalcogenides (Ulstrup 2019, Sushko 2020, Magorrian 2022), and 0.4 too large from MoSe₂ into PbI₂ (Xiao 2020). From WS₂ into GaS it is 0.97 eV, against 0.58 for stoichiometric GaS and 0.92 for a sulphur-poor film (Lu 2021). The least change below is a guess from those misses. No binding energy was checked.", "properties": {"barrier for electrons": {"bar": "unchecked", "least_change_taken_as_resolved": "0.6 eV"}}, "failed": {"barrier for holes": "an error in a change of 1.12 eV, against a bar of 0.35 and 1.07 for predicting no change, mostly through three doubtful measurements among nine"}}, "caution": "Some of these results are doubtful; see the notes after them.", "first": {"name": "MgAl2Se4", "formula": "MgAl2Se4", "structure_type": "octahedra between two planes of tetrahedra", "edges_against_the_facing_vacuum_eV": {"r2SCAN": {"valence": -5.153, "conduction": -3.225}, "HSE06": {"valence": -5.462, "conduction": -3.23}, "HSE06_with_spin_orbit_shift": {"valence": -5.329, "conduction": -3.228}}, "edges_in_this_cell's_zone": ["Γ", "Γ"], "gap_eV": 2.101, "least_direct_gap_eV": 2.101, "vacuum_rise_from_far_to_facing_side_eV": 0.0, "before_relaxing": {"symbols": ["Mg", "Se", "Se", "Al", "Al", "Se", "Se"], "cell": [[3.92225, 0.0, 0.0], [-1.961125, 3.396768, 0.0], [0.0, 0.0, 23.64387]], "positions": [[0.0, 0.0, 11.821935], [1.961125, 1.132256, 13.259772], [-0.0, 2.264512, 10.384098], [1.961125, 1.132256, 15.570261], [-0.0, 2.264512, 8.073609], [0.0, 0.0, 16.64387], [0.0, 0.0, 7.0]]}, "relaxed": {"symbols": ["Mg", "Se", "Se", "Al", "Al", "Se", "Se"], "cell": [[3.870182, 0.0, 0.0], [-1.935091, 3.351676, 0.0], [0.0, 0.0, 23.573022]], "positions": [[0.0, 0.0, 11.786511], [1.935091, 1.117225, 13.23052], [0.0, 2.234451, 10.342501], [1.935091, 1.117225, 15.516418], [0.0, 2.234451, 8.056604], [0.0, 0.0, 16.573022], [0.0, 0.0, 7.0]]}}, "second": {"name": "WSeTe", "formula": "WTeSe", "structure_type": "trigonal prisms, like MoS₂", "edges_against_the_facing_vacuum_eV": {"r2SCAN": {"valence": -4.731, "conduction": -3.255}, "HSE06": {"valence": -4.903, "conduction": -3.104}, "HSE06_with_spin_orbit_shift": {"valence": -4.648, "conduction": -3.154}}, "edges_in_this_cell's_zone": ["K", "K"], "gap_eV": 1.493, "least_direct_gap_eV": 1.493, "vacuum_rise_from_far_to_facing_side_eV": -0.772, "before_relaxing": {"symbols": ["Se", "W", "Te"], "cell": [[3.3667, 0.0, 0.0], [-1.68335, 2.915648, 0.0], [0.0, 0.0, 17.626594]], "positions": [[-0.0, 1.943765, 7.0], [0.0, 0.0, 8.681272], [-0.0, 1.943765, 10.626594]]}, "relaxed": {"symbols": ["Se", "W", "Te"], "cell": [[3.420132, 0.0, 0.0], [-1.710066, 2.961921, 0.0], [0.0, 0.0, 17.471381]], "positions": [[-0.0, 1.974614, 7.0], [-0.0, 0.0, 8.614194], [-0.0, 1.974614, 10.471381]]}}, "alignment": "type II, with electrons in MgAl₂Se₄ and holes in WSeTe, 1.39 eV apart", "barriers_from_first_into_second_eV": {"electron": 0.108, "hole": -0.716}, "stack": {"principal_strains": [[0.0103, 0.0103], [-0.01, -0.01]], "spacing_A": 3.796, "rigid_binding_meV_per_A2": 14.05, "rise_of_second_sheet_by_the_dipole_eV": 0.035, "before_relaxing": {"symbols": ["Mg", "Se", "Se", "Al", "Al", "Se", "Se", "Mg", "Se", "Se", "Al", "Al", "Se", "Se", "Mg", "Se", "Se", "Al", "Al", "Se", "Se", "Se", "W", "Te", "Se", "W", "Te", "Se", "W", "Te", "Se", "W", "Te"], "cell": [[6.772154, 0.0, 0.0], [-3.386077, 5.864857, 0.0], [0.0, 0.0, 30.473403]], "positions": [[0.0, 3.909905, 11.786511], [1.128692, 1.954952, 13.23052], [2.257385, 3.909905, 10.342501], [1.128692, 1.954952, 15.516418], [2.257385, 3.909905, 8.056604], [0.0, 3.909905, 16.573022], [0.0, 3.909905, 7.0], [0.0, 0.0, 11.786511], [-2.257385, 3.909905, 13.23052], [2.257385, 0.0, 10.342501], [-2.257385, 3.909905, 15.516418], [2.257385, 0.0, 8.056604], [0.0, 0.0, 16.573022], [0.0, 0.0, 7.0], [3.386077, 1.954952, 11.786511], [4.514769, 0.0, 13.23052], [-1.128692, 1.954952, 10.342501], [4.514769, 0.0, 15.516418], [-1.128692, 1.954952, 8.056604], [3.386077, 1.954952, 16.573022], [3.386077, 1.954952, 7.0], [0.31, 2.124952, 23.473403], [-1.383038, 3.102429, 21.859209], [0.31, 2.124952, 20.002022], [3.696077, 2.124952, 23.473403], [2.003039, 3.102429, 21.859209], [3.696077, 2.124952, 20.002022], [-1.383038, 5.057381, 23.473403], [0.31, 0.17, 21.859209], [-1.383038, 5.057381, 20.002022], [2.003039, 5.057381, 23.473403], [3.696077, 0.17, 21.859209], [2.003039, 5.057381, 20.002022]]}, "relaxed": {"symbols": ["Mg", "Se", "Se", "Al", "Al", "Se", "Se", "Mg", "Se", "Se", "Al", "Al", "Se", "Se", "Mg", "Se", "Se", "Al", "Al", "Se", "Se", "Se", "W", "Te", "Se", "W", "Te", "Se", "W", "Te", "Se", "W", "Te"], "cell": [[6.772154, 0.0, 0.0], [-3.386077, 5.864857, 0.0], [0.0, 0.0, 30.975286]], "positions": [[-0.09418, 3.859518, 11.827276], [1.031825, 1.904377, 13.247319], [2.164517, 3.857659, 10.405978], [1.027888, 1.90387, 15.534749], [2.16533, 3.85798, 8.11755], [-0.094551, 3.856862, 16.586445], [-0.092031, 3.858002, 7.079121], [-0.093888, -0.052157, 11.827398], [4.422092, 3.860129, 13.254869], [2.164377, -0.050365, 10.406228], [4.421142, 3.862915, 15.543386], [2.165267, -0.051771, 8.117663], [-0.091151, -0.046463, 16.585481], [-0.091971, -0.051704, 7.079013], [3.293373, 1.903511, 11.832389], [4.423053, -0.053736, 13.254498], [-1.223204, 1.903609, 10.405929], [4.421071, -0.055117, 15.543002], [-1.221649, 1.903168, 8.117536], [3.283539, 1.901713, 16.565608], [3.293776, 1.903025, 7.078095], [0.475006, 2.211334, 23.868211], [-1.21178, 3.196846, 22.245793], [0.476878, 2.210917, 20.370913], [3.864835, 2.217154, 23.867493], [2.166466, 3.190145, 22.246819], [3.86806, 2.218812, 20.384489], [-1.221555, 5.150145, 23.868751], [0.470579, 0.257801, 22.242907], [-1.221066, 5.152031, 20.370715], [2.164617, 5.145361, 23.868275], [3.858208, 0.259736, 22.247017], [2.16021, 5.142883, 20.375024]]}}, "notes_on_the_results": {"warnings": ["One barrier is too near zero for this method to settle the type of alignment."]}, "run_times": ["relaxation in r²SCAN+rVV10, in our DFT code (33 atoms): 49 s on 8 vCPUs (AMD EPYC).", "single point in r²SCAN+rVV10, in our DFT code, 3 runs (12 to 33 atoms): 16 to 31 s each on 8 vCPUs (AMD EPYC, Intel Xeon)."]}